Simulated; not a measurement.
{"formula": "Rb5H3Cl2", "space_group": "C2/m", "property": "effective masses", "method": {"name": "r²SCAN+rVV10 without spin–orbit coupling or phonons, as the bare bands' conductivity masses, averaged over each edge's carriers at 300 K", "program": "The DFT code and BoltzTraP2 26.3.1", "known_error": "We have no test on bands as narrow as its holes', whose masses depend strongly on the functional, and whose real carriers often hop as small polarons, while in our tests the electrons' masses of 12 semiconductors were 8% off HSE06's."}, "notes": ["A carrier's mass is the harmonic mean over directions.", "The distance to the next band is the least at one k-point, among the states within 0.1 eV of the edge.", "Coordinates of k are in the reciprocal axes of the conventional cell.", "The remaining notes are on the crystal's structure and ground state.", "The gap in r²SCAN+rVV10 is typically 20 to 30% too narrow, by our tests."], "structure": {"cell": {"a": 15.374, "b": 4.324, "c": 11.043, "beta": 125.5}, "sites": [["Rb", "2a", 0, 0, 0], ["Rb", "4i", 0.0885, 0, 0.4102], ["Rb", "4i", 0.3016, 0, 0.1878], ["H", "2d", 0, 0.5, 0.5], ["H", "4i", 0.1139, 0, 0.8752], ["Cl", "4i", 0.328, 0, 0.7326]], "relaxed_in": "r²SCAN+rVV10", "starting_structure": "a calculated one from the Alexandria database"}, "values": {"electron_mass_mₑ": 0.72, "electron_masses_by_direction_mₑ": {"at 16° from a": 0.5, "along b": 0.56, "at 16° from the normal to the ab plane": 2.6}, "electron_density_of_states_mass_mₑ": 0.9, "effective_density_of_conduction_states_at_300_K_per_cm3": 2.2e+19, "conduction_bottom_at": "zone-boundary point k = (1, 0, −0.5)", "distance_to_the_next_conduction_band_eV": 0.56, "hole_mass_mₑ": 6.1, "hole_masses_by_direction_mₑ": {"along b": 3.3, "at 2° from the normal to the bc plane": 6.8, "at 2° from c": 22}, "hole_density_of_states_mass_mₑ": 9.0, "effective_density_of_valence_states_at_300_K_per_cm3": 6.8e+20, "valence_top_at": "zone-boundary point k = (0.5, 0.5, 0)", "distance_to_the_next_valence_band_eV": 0.17}, "ground_state": {"method": "r²SCAN+rVV10", "program": "dft", "energy_above_hull_meV_per_atom": 21, "magnetic_order": "none"}, "run_times": {"this_property": ["r²SCAN+rVV10 single point with band energies, 5 runs (10 atoms, 36 k-points): from 6 s (bands at 58 k-points) to 12 s (bands at 320 k-points) on 16 vCPUs (Intel Xeon), summing to 46 s.", "BoltzTraP2, band interpolation and Boltzmann transport (10 atoms, 3 bands, 560 irreducible k-points): 5 s on 4 vCPUs (Intel Xeon).", "Together these used 13 vCPU-minutes."]}}